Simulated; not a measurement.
{"formula": "NbNi9Ga2", "space_group": "P4/mmm", "property": "relaxed structure and formation energy", "method": {"name": "r²SCAN", "program": "dft", "known_error": "On magnetic metals in our tests, it missed measured formation enthalpies by 0.08 eV per atom and volumes by 2% on average. Its competing phases and elements may have used any of our builds. Put on one zero, their energies agreed within 0.13 meV per atom in nine of ten, but about one magnetic run in fifty ended in another state."}, "notes": ["A learned potential took the relaxation's first steps, and DFT finished it. No distortion of lower symmetry was looked for, except any that an order of spins or orbitals brings, so the crystal may be unstable against one.", "The hull is built from a list of measured and predicted phases of these elements, in the same method. Most of those were relaxed by a learned potential and then loosely by DFT, which in a few left the potential's cell as it was.", "In our tests the cohesive energies of 22 transition metals missed by 0.4 eV per atom on average, and a compound carries its elements' errors in proportion.", "The states at the Fermi level are averaged over about 0.1 eV.", "A label such as Ni1 counts that element's sites, in the structure's order.", "The formation energy is relative to bcc Nb, ferromagnetic fcc Ni and α-Ga.", "Our list of phases has no other structure of this formula, so none was compared."], "caution": "Some of these results are doubtful; see the notes after them.", "structure": {"cell": {"a": 3.589, "c": 10.591}, "sites": [["Nb", "1a", 0, 0, 0], ["Ni", "1c", 0.5, 0.5, 0], ["Ni", "2e", 0, 0.5, 0.5], ["Ni", "2h", 0.5, 0.5, 0.3365], ["Ni", "4i", 0, 0.5, 0.1711], ["Ga", "2g", 0, 0, 0.3385]], "relaxed_in": "r²SCAN", "before_relaxation": {"source": "a calculated one, made by putting other elements into a structure from the Materials Project or the Crystallography Open Database and relaxing it with the learned potential PET-OMat", "space_group": "P4/mmm", "cell": {"a": 3.623, "c": 10.721}, "sites": [["Nb", "1a", 0, 0, 0], ["Ni", "1c", 0.5, 0.5, 0], ["Ni", "2e", 0, 0.5, 0.5], ["Ni", "2h", 0.5, 0.5, 0.3352], ["Ni", "4i", 0, 0.5, 0.1705], ["Ga", "2g", 0, 0, 0.3391]]}}, "values": {"formation_energy_eV_per_atom": -0.298, "energy_above_hull_meV_per_atom": 0, "cohesive_energy_eV_per_atom": 4.8, "band_gap_eV": 0.0, "states_at_fermi_level_per_eV_per_atom": 0.49, "unenhanced_sommerfeld_coefficient_mJ_per_K2_per_mol_of_atoms": 1.15, "density_g_per_cm3": 9.26, "volume_Å3_per_atom": 11.37, "magnetic_order": "ferromagnetic", "kind_of_order_is_decided_in_this_method": false, "net_moment_μB_per_formula_unit": 0.78, "dimensions_of_bonding": 3, "is_polar": false, "nearest_neighbours_Å": {"Ni–Ga": 2.48, "Ni–Ni": 2.49, "Nb–Ni": 2.54}, "neighbours": {"Nb": "12 Ni (4 at 2.54 and 8 at 2.55 Å) [cuboctahedron]", "Ni1": "4 Nb at 2.54 Å and 8 Ni at 2.55 Å [cuboctahedron]", "Ni2": "4 Ga at 2.48 Å and 8 Ni (4 at 2.49 and 4 at 2.54 Å) [cuboctahedron]", "Ni3": "8 Ni (4 at 2.49 and 4 at 2.51 Å) and 4 Ga at 2.54 Å [cuboctahedron]", "Ni4": "8 Ni (2 at 2.51, 4 at 2.54 and 2 at 2.55 Å), 2 Ga at 2.52 Å and 2 Nb at 2.55 Å [cuboctahedron]", "Ga": "12 Ni (4 at 2.48, 4 at 2.52 and 4 at 2.54 Å) [cuboctahedron]"}, "shortest_distances_of_other_pairs_Å": {"Ga–Ga": 3.42, "Nb–Ga": 3.58, "Nb–Nb": 3.59}, "lowest_mixture_of_other_formulas": [{"formula": "NbNi12Ga3", "space_group": "P4/mmm", "share_of_atoms": 0.667, "formation_energy_eV_per_atom": -0.293, "structure_is_from": "the Materials Project"}, {"formula": "NbNi6Ga", "space_group": "P4/mmm", "share_of_atoms": 0.333, "formation_energy_eV_per_atom": -0.303, "structure_is_by_analogy": true}], "energy_above_that_mixture_meV_per_atom": -2}, "notes_on_the_results": {"notes": ["The relaxed crystal is itself among the listed phases, one built by analogy with a form of NbNi₉Al₂.", "The magnetic order is undecided, since the lowest states are too close to rank with confidence. DFT often gives a metal weak moments that the real one lacks, so this one's may not be real."]}, "run_times": {"relaxation_and_ground_state": ["The learned potential PET-OMat, first guess at the structure, which DFT may not use (12 atoms): 8 s on 4 vCPUs (AMD EPYC).", "r²SCAN single point, 7 runs (12 atoms): from 10 s (256 k-points, light settings) to 47 s (256 k-points, spin-polarised, light settings) on 4 vCPUs (AMD EPYC), summing to 2.5 min.", "r²SCAN single point, 10 runs (spin-polarised): from 13 s (12 atoms, 726 k-points) to 49 s (24 atoms, 128 k-points, light settings) on 16 vCPUs (AMD EPYC), summing to 5.2 min.", "r²SCAN relaxation (12 atoms, 300 k-points, spin-polarised, 6 steps): 20 s on 16 vCPUs (AMD EPYC).", "r²SCAN single point with band energies (12 atoms, 784 k-points, bands at 164 k-points, spin-polarised): 24 s on 16 vCPUs (AMD EPYC).", "Together these used 1.7 vCPU-hours."]}}